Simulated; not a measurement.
{"title": "CF₂ inserting into the Si–Si dimer bond of (*Si)₂(*SiH)SiH, on Si(100)-(2×1), with one H on each dimer atom", "sort": "insertion into a dimer bond", "process": "chemical etching, by neutral molecules or atoms in a vacuum, with no ions, light or solvent", "equation": "(*Si)₂(*SiH)SiH + CF₂(g) → (*Si)₂SiH–CF₂–*SiH", "notation": "A star marks an atom that is bound to the rest of the solid, a dot a dangling bond, and (g) one molecule or atom in the gas.", "surface": "Si(100)-(2×1), with one H on each dimer atom.", "molecules": ["CF₂, difluorocarbene"], "series": [{"series": "An insertion into one of a surface atom's bonds (the surface: Si(100)-(2×1), with one H on each dimer atom; the site: 1; the bond: to *SiH (a dimer bond); the atom's end groups: H; the atom's bonds to the solid: 3)", "what_changes": "the etchant", "here": "CF₂"}, {"series": "An insertion into one of a surface atom's bonds (the etchant: CF₂; the surface: Si(100)-(2×1), with one H on each dimer atom; the site: 1; the atom's end groups: H; the atom's bonds to the solid: 3; the kind of bond: one to the solid)", "what_changes": "the bond", "here": "to *SiH (a dimer bond)"}, {"series": "An insertion into one of a surface atom's bonds (the etchant: CF₂; the atom's end groups: H; the atom's bonds to the solid: 3; the kind of bond: one to the solid)", "what_changes": "the surface and its site, and where an atom has unlike bonds the one that breaks", "here": "Si(100)-(2×1), with one H on each dimer atom; site 1; (*Si)₂(*SiH)SiH; bond to *SiH (a dimer bond)"}], "method": {"slab": "The slab was cut from the bulk crystal, with 7 atomic layers and an H-capped back. The lowest 2 layers and their H are held. For this record DFT relaxed all but the 32 held atoms of the slab's 80 (Si₅₆H₂₄), in a periodic cell of 10.87 by 10.87 Å at 90° (1.18 nm²) that is 25 Å high.", "dft": "Plane-wave PAW DFT, with a cutoff of 570 eV (around which the plane waves fade out), a 2×2 mesh of k-points shifted from Γ by 0.5 and 0.5 of a step, Gaussian smearing of 0.01 eV and a dipole correction. Each gas is one molecule in a box, at the same cutoff. Structures were converged on r²SCAN+rVV10's own forces, to 0.03 eV/Å unless a doubt says otherwise, by our optimiser, in which a learned potential only chooses the next point. Each energy is then a single point with a search for lower electronic states, magnetic ones included. The values in HSE06-D3(BJ), rev-vdW-DF2 and RPBE are such single points on r²SCAN+rVV10's structures, and not those methods' own minima or saddles. RPBE has no dispersion term, so can put a state that dispersion binds, as it does a large adsorbed molecule, far too high.", "search": "Paths were searched with the potential PET-MAD (PET-MAD-S 1.6, learned from r²SCAN without spin), with D3(BJ) added. From 1 choice of reacting atoms it relaxed 97 poses with the bonds half made, tried to climb from 4 of them to saddles, and drove the bonds from 10 other starts, and found 8 paths, repeats included. 4 of the lowest paths were then tried in DFT. The record gives one that runs downhill from the gas if there is one, and otherwise the lowest, preferring those without side reactions. Each saddle has a negative curvature in DFT, and was followed down on both sides. A lower path, or another reaction altogether, may exist. Any barrier between the gas and the path's start wasn't searched for in DFT. Beside those counts, a second search from 22 new starts, with another learned potential, offered DFT two further paths. The lowest product was also sought by a second search, from new starts.", "clusters": "A value “on a cluster” is the slab's in HSE06-D3(BJ), plus the named method's less HSE06-D3(BJ)'s on CH14F2Si9, which is cut from each structure around the reacting atoms, with H on its 12 cut bonds. A gas is its own cluster. Those runs are the DFT code's, all-electron and scalar-relativistic, with the functionals in x2c-TZVPPall with added diffuse functions, and with no counterpoise correction. CCSD(T) is on restricted Hartree–Fock orbitals, with a frozen core and frozen natural orbitals, in x2c-TZVPPall, and MP2 adds the step to x2c-QZVPPall with diffuse functions, without extrapolating. Whatever the cluster leaves out, such as most of a molecule's binding by dispersion, stays the hybrid's. As a test of the cut, the change from r²SCAN+rVV10 to HSE06-D3(BJ) in the barrier differs by 0.03 eV between cluster and slab, or 7% of that value.", "zero_point_terms": "They are harmonic, from the vibrations of 11 atoms at and around the reacting bonds, with all the others held.", "warnings": "The optimiser's points go through the program's interface for dynamics, which can warn of a trajectory's energy whenever the search jumps to an unrelated structure. A real change of electronic state at a given structure shows against its single point, and is then listed as a doubt."}, "known_errors": ["Where 17 saddles from the same search were set against experiments, mostly for small molecules on silicon and metals, r²SCAN+rVV10's energy from the gas was off by 0.38 eV on average (70% of their mean size), and too low in 16. Against seven measured activation energies of eliminations from silanes, halodisilanes and germanes in the gas, r²SCAN+rVV10 with zero-point terms was off by 0.18 eV on average (8%), and missed our mark on the changes between like reactions (0.28 eV off, or about 100% of their mean size). On those molecules ωB97M-V (7%) and CCSD(T) (5%) met our marks.", "In a random 44 steps with a whole barrier, a harder search from another seed moved that by a mean 0.04 eV (3%), and lowered no highest saddle by over 0.05 eV, but in two it found only a barrier 0.3 or 0.5 eV (5 or 48%) higher. Of eight with a partial or stray path, it lowered one by 1.05 eV (75% of those barriers' mean). Of 11 with no barrier, it gave a saddle in one. ", "Energies are electronic ones, extrapolated to no smearing, with no zero-point, thermal or entropy terms and no spin–orbit coupling. They hold for this slab and coverage, and the slab's size wasn't varied for this case."], "doubts": ["This is the flat monohydride, whereas a wafer that was last cleaned in HF is rougher and richer in H."], "reacting_bonds": {"mechanism_searched": "The bond parts, and CF₂ bridges its two atoms.", "site_and_mechanism": "directly", "bonds_to_form": ["Si49–C81", "Si52–C81"], "bonds_to_break": ["Si49–Si52"]}, "outcome": "One saddle was found on the path.", "values": [{"quantity": "barrier", "definition": "The energy of the saddle less that of the path's start.", "eV": {"r²SCAN+rVV10": 0.4, "CCSD(T) on a cluster": 0.84, "HSE06-D3(BJ)": 0.58, "rev-vdW-DF2": 0.38, "RPBE": 0.57, "ωB97M-V on a cluster": 0.85}, "agreement": "The slab's 3 methods with dispersion span 0.20 eV, or 50% of r²SCAN+rVV10's value.", "zero_point_term_to_add_eV": {"r²SCAN+rVV10": 0.03}}, {"quantity": "saddle's energy from the gas", "definition": "The energy of the saddle less that of the reactants apart. It's negative where the saddle lies below the gas's level.", "eV": {"r²SCAN+rVV10": 0.22, "CCSD(T) on a cluster": 0.71, "HSE06-D3(BJ)": 0.42, "rev-vdW-DF2": 0.24, "RPBE": 0.71, "ωB97M-V on a cluster": 0.69}, "agreement": "The slab's 3 methods with dispersion agree on the sign, and span 0.20 eV, or 91% of r²SCAN+rVV10's value. RPBE, without dispersion, has the same sign as r²SCAN+rVV10.", "zero_point_term_to_add_eV": {"r²SCAN+rVV10": 0.05}}, {"quantity": "reverse barrier", "definition": "The energy of the saddle less that of the path's end.", "eV": {"r²SCAN+rVV10": 2.74, "CCSD(T) on a cluster": 2.98, "HSE06-D3(BJ)": 2.83, "rev-vdW-DF2": 2.64, "RPBE": 2.47, "ωB97M-V on a cluster": 3.05}, "agreement": "The slab's 3 methods with dispersion span 0.19 eV, or 7% of r²SCAN+rVV10's value.", "zero_point_term_to_add_eV": {"r²SCAN+rVV10": -0.05}}, {"quantity": "largest rise", "definition": "Each method's own largest rise from one state to a later one, between the reactants and the products, among the states that it calculated. In r²SCAN+rVV10 it's from the path's start to the saddle.", "eV": {"r²SCAN+rVV10": 0.4, "CCSD(T) on a cluster": 0.84, "HSE06-D3(BJ)": 0.58, "rev-vdW-DF2": 0.38, "RPBE": 0.71, "ωB97M-V on a cluster": 0.85}, "agreement": "The slab's 3 methods with dispersion span 0.20 eV, or 50% of r²SCAN+rVV10's value.", "zero_point_term_to_add_eV": {"r²SCAN+rVV10": 0.03}}, {"quantity": "adsorption energy", "definition": "The energy of the path's start less that of the reactants apart. It's negative where the gas binds, before it reacts. Only places near the reacting sites were searched.", "eV": {"r²SCAN+rVV10": -0.18, "HSE06-D3(BJ)": -0.15, "rev-vdW-DF2": -0.15, "RPBE": 0.14, "ωB97M-V on a cluster": -0.15}, "zero_point_term_to_add_eV": {"r²SCAN+rVV10": 0.03}}, {"quantity": "reaction energy", "definition": "The energy of the path's end less that of the reactants apart. It's negative where the step releases energy. The product is the minimum in which this path ends, and may not be the lowest.", "eV": {"r²SCAN+rVV10": -2.52, "CCSD(T) on a cluster": -2.27, "HSE06-D3(BJ)": -2.41, "rev-vdW-DF2": -2.41, "RPBE": -1.76, "ωB97M-V on a cluster": -2.35}, "agreement": "The slab's 3 methods with dispersion agree on the sign, and span 0.11 eV, or 4% of r²SCAN+rVV10's value. RPBE, without dispersion, has the same sign as r²SCAN+rVV10.", "zero_point_term_to_add_eV": {"r²SCAN+rVV10": 0.1}}], "rate_constants": {"about": "log₁₀ of rates in s⁻¹ over one saddle at one site, by harmonic transition-state theory. Each takes its method's energies, and r²SCAN+rVV10's quantum vibrations of the atoms that the zero-point terms cover, with those under 50 cm⁻¹ raised to that. The spread is that of the methods with dispersion. It isn't the whole error, since tunnelling, other paths, anharmonic motion and the other atoms' entropy are left out. None is given where a barrier is too low for the theory, or from a molecule that the method binds by under 3kT. They haven't been checked against measurements, and aren't rates of growth or etching.", "tables": [{"of": "From the gas over the saddle. It's for a free site and an ideal gas at 1 Torr, and holds while adsorbed molecules mostly desorb again. None is given where they would mostly fill the site.", "rates": [{"celsius": 25, "log10_per_second": {"r²SCAN+rVV10": -3.6, "CCSD(T) on a cluster": -11.9, "HSE06-D3(BJ)": -7.1, "rev-vdW-DF2": -4.0, "RPBE": -11.9, "ωB97M-V on a cluster": -11.7}, "spread_in_decades": 8.3}, {"celsius": 250, "log10_per_second": {"r²SCAN+rVV10": -1.5, "CCSD(T) on a cluster": -6.2, "HSE06-D3(BJ)": -3.5, "rev-vdW-DF2": -1.7, "RPBE": -6.2, "ωB97M-V on a cluster": -6.1}, "spread_in_decades": 4.7}, {"celsius": 600, "log10_per_second": {"r²SCAN+rVV10": -0.2, "CCSD(T) on a cluster": -3.0, "HSE06-D3(BJ)": -1.4, "rev-vdW-DF2": -0.3, "RPBE": -3.0, "ωB97M-V on a cluster": -2.9}, "spread_in_decades": 2.8}]}, {"of": "From the path's start over the saddle. The molecule can desorb instead, so this doesn't rank gases by how readily they react.", "rates": [{"celsius": 25, "log10_per_second": {"r²SCAN+rVV10": 4.0, "CCSD(T) on a cluster": -3.4, "HSE06-D3(BJ)": 1.1, "rev-vdW-DF2": 4.3, "RPBE": null, "ωB97M-V on a cluster": -3.5}, "spread_in_decades": 7.8}, {"celsius": 250, "log10_per_second": {"r²SCAN+rVV10": 7.0, "CCSD(T) on a cluster": null, "HSE06-D3(BJ)": null, "rev-vdW-DF2": null, "RPBE": null, "ωB97M-V on a cluster": null}}]}, {"of": "Backwards from the path's end over the saddle.", "rates": [{"celsius": 25, "log10_per_second": {"r²SCAN+rVV10": -32.4, "CCSD(T) on a cluster": -36.5, "HSE06-D3(BJ)": -34.0, "rev-vdW-DF2": -30.8, "RPBE": -27.8, "ωB97M-V on a cluster": -37.6}, "spread_in_decades": 6.8}, {"celsius": 250, "log10_per_second": {"r²SCAN+rVV10": -12.6, "CCSD(T) on a cluster": -14.9, "HSE06-D3(BJ)": -13.5, "rev-vdW-DF2": -11.6, "RPBE": -9.9, "ωB97M-V on a cluster": -15.5}, "spread_in_decades": 3.9}, {"celsius": 600, "log10_per_second": {"r²SCAN+rVV10": -2.0, "CCSD(T) on a cluster": -3.4, "HSE06-D3(BJ)": -2.5, "rev-vdW-DF2": -1.4, "RPBE": -0.4, "ωB97M-V on a cluster": -3.8}, "spread_in_decades": 2.4}]}]}, "notes": ["A separate search over sites and conformers found no product of this equation alone that lies more than 0.05 eV below this path's."], "states": {"about": "All of these are r²SCAN+rVV10's, unless a key names another method. An atom's number is its place in the cell, and a bonded neighbour is any atom within about 1.3 times the sum of the covalent radii, which at a saddle can be a mere contact. Energies count from the surface before the step, with any arriving gas far away. An imaginary wavenumber is from DFT's curvature along a direction that the optimiser's model gave, so its size is a lower limit. Stiff vibrations are the harmonic ones above 1300 cm⁻¹, of the atoms around the reacting bonds alone. Bader's charges are left out where their basins were doubtful, and on a slab with covalent bonds between like atoms, where their signs can mislead. Löwdin's are on another scale, and are too positive by the electrons that their orbitals miss, as their mean shows. A slab's gap and edges are those of the whole thin slab at its k-points, surface states and underside included, so they aren't the material's own. Those points omit Γ, so they can overstate even the slab's gap, and serve only to compare states. Where a molecule has no bound empty level, its LUMO is a state of its box. The dipole is the whole cell's, and is positive where its positive end is on top.", "in_order": [{"state": "the surface before the step", "is": "a minimum", "lengths_Å": {"Si49–Si52": 2.41}, "stiff_vibrations_per_cm": [2154, 2161], "bonded_neighbours_Å": {"Si49": "H73 1.49, Si41 2.36, Si48 2.36, Si52 2.41", "Si52": "H76 1.49, Si43 2.36, Si44 2.36, Si49 2.41"}, "loewdin_charges_e": {"Si49": 0.15, "Si52": 0.15, "mean of all atoms": 0.04}, "gap_eV": {"r²SCAN+rVV10": 1.69, "HSE06-D3(BJ)": 2.12}, "band_edges_from_the_vacuum_eV": {"r²SCAN+rVV10": {"highest_filled": -5.24, "lowest_empty": -3.56}, "HSE06-D3(BJ)": {"highest_filled": -5.49, "lowest_empty": -3.37}}, "dipole_e_Å": 0.04}, {"state": "the arriving gas", "is": "a molecule of CF₂", "bonded_neighbours_Å": {"C81": "F83 1.30, F82 1.30"}, "loewdin_charges_e": {"C81": 0.46, "mean of all atoms": 0.06}, "homo_lumo_gap_eV": {"r²SCAN+rVV10": 4.26, "HSE06-D3(BJ)": 5.7}}, {"state": "the path's start", "is": "a minimum", "energy_eV": -0.18, "lengths_Å": {"Si49–C81": 3.58, "Si52–C81": 3.35, "Si49–Si52": 2.41}, "stiff_vibrations_per_cm": [2133, 2174], "bonded_neighbours_Å": {"Si49": "H73 1.49, Si48 2.35, Si41 2.36, Si52 2.41", "Si52": "H76 1.50, Si43 2.36, Si44 2.36, Si49 2.41", "C81": "F82 1.30, F83 1.31"}, "loewdin_charges_e": {"Si49": 0.16, "Si52": 0.16, "C81": 0.45, "mean of all atoms": 0.04}, "gap_eV": {"r²SCAN+rVV10": 1.66, "HSE06-D3(BJ)": 2.12}, "dipole_e_Å": 0.15}, {"state": "the saddle", "is": "a saddle", "energy_eV": 0.22, "lengths_Å": {"Si49–C81": 2.1, "Si52–C81": 2.85, "Si49–Si52": 2.6}, "angles_deg": {"Si52–Si49–C81": 74, "Si49–Si52–C81": 45}, "imaginary_wavenumber_per_cm": 95, "stiff_vibrations_per_cm": [2087, 2152], "bonded_neighbours_Å": {"Si49": "H73 1.50, C81 2.10, Si41 2.37, Si48 2.45, Si52 2.60", "Si52": "H76 1.49, Si43 2.35, Si44 2.37, Si49 2.60", "C81": "F82 1.31, F83 1.32, Si49 2.10"}, "loewdin_charges_e": {"Si49": 0.3, "Si52": 0.19, "C81": 0.41, "mean of all atoms": 0.04}, "gap_eV": {"r²SCAN+rVV10": 1.15, "HSE06-D3(BJ)": 1.66}, "dipole_e_Å": 0.09}, {"state": "the path's end", "is": "a minimum", "energy_eV": -2.52, "lengths_Å": {"Si49–C81": 1.94, "Si52–C81": 1.94, "Si49–Si52": 3.39}, "stiff_vibrations_per_cm": [2166, 2167], "bonded_neighbours_Å": {"Si49": "H73 1.49, C81 1.94, Si41 2.35, Si48 2.35", "Si52": "H76 1.49, C81 1.94, Si44 2.35, Si43 2.35", "C81": "F82 1.40, F83 1.40, Si52 1.94, Si49 1.94"}, "loewdin_charges_e": {"Si49": 0.41, "Si52": 0.41, "C81": 0.18, "mean of all atoms": 0.04}, "gap_eV": {"r²SCAN+rVV10": 1.73, "HSE06-D3(BJ)": 2.17}, "dipole_e_Å": -0.19}]}, "structures": {"about": "Positions in Å of the reacting groups and the atoms that hold them, with the vacuum along +z. The minima and saddles are r²SCAN+rVV10's. The slab is periodic in its plane, so two bonded atoms may be printed a cell apart.", "the path's start": "Si41 4.16 6.72 13.74; Si43 4.00 1.43 13.71; Si44 6.72 4.15 13.75; Si48 1.43 4.00 13.71; Si49 3.21 4.93 14.94; Si52 4.91 3.22 14.94; H73 2.79 5.29 16.33; H76 5.27 2.79 16.33; C81 5.50 5.05 17.69; F82 4.51 4.87 18.51; F83 6.54 4.59 18.33", "the saddle": "Si41 4.16 6.74 13.78; Si43 3.96 1.42 13.69; Si44 6.70 4.16 13.76; Si48 1.52 4.01 13.70; Si49 3.17 5.08 15.15; Si52 4.91 3.16 14.96; H73 2.10 5.49 16.11; H76 5.32 2.67 16.31; C81 4.37 5.21 16.87; F82 3.81 4.68 17.93; F83 5.66 5.13 17.06", "the path's end": "Si41 4.14 6.75 13.72; Si43 4.01 1.40 13.72; Si44 6.75 4.14 13.72; Si48 1.40 4.01 13.72; Si49 2.88 5.28 15.03; Si52 5.28 2.88 15.03; H73 2.15 6.01 16.11; H76 6.00 2.15 16.11; C81 4.08 4.08 15.98; F82 3.30 3.30 16.83; F83 4.87 4.87 16.82"}, "run_times": ["search for the step's paths with the learned potential PET-MAD and D3(BJ) (83 atoms): 2,672 s on 16 vCPUs (AMD EPYC).", "starts for a second search with the learned potential PET-MAD and D3(BJ) (83 atoms): 121 s on 8 vCPUs (AMD EPYC).", "searches for saddles and their ends with a learned potential, and not DFT (83 atoms): 35 s on one shared H100.", "single points on a second search's paths with the learned potential PET-MAD and D3(BJ) (83 atoms): 44 s on 4 vCPUs (AMD EPYC).", "r²SCAN+rVV10 relaxation, with the learned potential PET-MAD choosing the steps, 5 runs (80 to 83 atoms): 26 to 77 s each on 16 vCPUs (AMD EPYC, Intel Xeon).", "r²SCAN+rVV10 single point, with a search for lower electronic states, 8 runs (80 to 83 atoms): 57 to 149 s each on 16 vCPUs (AMD EPYC, Intel Xeon).", "r²SCAN+rVV10 relaxation of a molecule in the DFT code, with the learned potential PET-MAD choosing the steps (3 atoms): 23 s on 8 vCPUs (AMD EPYC).", "r²SCAN+rVV10 single point of a molecule in the DFT code, with a search for lower electronic states (3 atoms): 26 s on 8 vCPUs (AMD EPYC).", "r²SCAN+rVV10 search for saddles and their ends in the DFT code, with the learned potential PET-MAD choosing the steps (83 atoms): 804 s on 16 vCPUs (AMD EPYC).", "search for the lowest product with the learned potential PET-MAD and D3(BJ) (83 atoms): 124 s on 16 vCPUs (Intel Xeon).", "first guesses at the step's saddles with the learned potential PET-MAD and D3(BJ) (83 atoms): 271 s on 16 vCPUs (AMD EPYC).", "relaxations with a learned potential, and not DFT (83 atoms): 16 s on one shared H100.", "checks of the proposed structures with the learned potential PET-MAD and D3(BJ) (83 atoms): 18 s on 8 vCPUs (AMD EPYC).", "rev-vdW-DF2 single point of a molecule in the DFT code, with a search for lower electronic states (3 atoms): 15 s on 8 vCPUs (AMD EPYC).", "RPBE single point of a molecule in the DFT code, with a search for lower electronic states (3 atoms): 8 s on 8 vCPUs (AMD EPYC).", "HSE06-D3(BJ) single point of a molecule in the DFT code, with a search for lower electronic states (3 atoms): 16 s on 8 vCPUs (AMD EPYC).", "rev-vdW-DF2 single point, with a search for lower electronic states (80 atoms): 30 s on 16 vCPUs (AMD EPYC).", "RPBE single point, with a search for lower electronic states (80 atoms): 23 s on 16 vCPUs (AMD EPYC).", "HSE06-D3(BJ) single point, with a search for lower electronic states (80 atoms): 16 s on one H200.", "rev-vdW-DF2 single points on 3 structures in the DFT code, with a search for lower electronic states (83 atoms): 138 s on 16 vCPUs (AMD EPYC).", "RPBE single points on 3 structures in the DFT code, with a search for lower electronic states (83 atoms): 148 s on 16 vCPUs (AMD EPYC).", "HSE06-D3(BJ) single points on 3 structures in the DFT code, with a search for lower electronic states (83 atoms): 40 s on one H200.", "r²SCAN+rVV10 force constants by finite differences in the DFT code, 4 runs (80 to 83 atoms): 240 to 911 s each on 16 vCPUs (AMD EPYC, Intel Xeon).", "r²SCAN+rVV10 force constants by finite differences in the DFT code (3 atoms): 42 s on 8 vCPUs (AMD EPYC).", "single points of a molecule or a capped cluster in HSE06-D3(BJ), ωB97M-V, r²SCAN+rVV10, in a triple-zeta basis, in the DFT code, 5 runs (3 to 26 atoms): 3 to 56 s each on 8 vCPUs (AMD EPYC, Intel Xeon).", "CCSD(T) of a molecule or a capped cluster in a triple-zeta basis, with MP2 in a quadruple-zeta one, in the DFT code, 4 runs (23 to 26 atoms): 102 to 1,231 s each on 32 vCPUs (AMD EPYC, Intel Xeon).", "CCSD(T) of a molecule or a capped cluster in a triple-zeta basis, with MP2 in a quadruple-zeta one, in the DFT code (3 atoms): 6 s on 8 vCPUs (AMD EPYC)."]}